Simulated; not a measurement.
{"material": "amorphous Hf₅₉Al₄₁ oxide", "family": "amorphous high-κ oxides", "design": {"base": "Al", "second": "Hf", "second_percent": 59, "third": null, "third_percent": 0, "fourth": null, "fourth_percent": 0, "nitrogen": 0}, "nominal_atomic_percent": {"Al": 14.67, "Hf": 21.11, "O": 64.22}, "method": "One cell of this glass, which learned potentials quenched from the melt and DFT then relaxed. One cell's values scatter about the glass's. Springs kept the hot anions from pairing. So fast a quench leaves more disorder than a real glass has, and the composition may really crystallise or unmix. VASP then calculated the cells in r²SCAN+rVV10 at one k-point, without spin. A cell counts as relaxed if no force is over 0.15 eV/Å. A learned potential proposes how the ions follow a strain or a field, and directions in which it slides are pinned. That can leave one cell's modulus a fifth too high. The moduli are Voigt's averages, an upper bound. Neighbours are counted within 1.32 times the cation's usual distance to its three nearest anions, and their means are over the cations. The mean bond length averages each kind of bond's median. The formation energy is from the elements' crystals and molecules, whose runs had their own cutoff and k-meshes, with no correction. The electrons' responses are plain r²SCAN's. The spectrum is of independent electrons on a finer mesh, with the empty bands raised by HSE06's shift. Tauc's line is fitted where α is 30,000 to 200,000 per cm, and no gap is given where it ends well below the cells' lowest transitions. The index is at 633 nm, from ε∞ in a finite field, with that spectrum's dispersion.", "check_against_measurements": {"summary": "Against measurements on dense films and bulk glasses of oxides and oxynitrides, this method's mean error, and its root-mean-square error in a change, were: density 1% low and 5% (45 cases); Young's modulus 18% low and 21% (29 cases); index 1% high and 3% (34 cases); dielectric constant κ 3% low and 37% (76 cases); Tauc gap 13% low and 23% (31 cases, and 1 with no value). Over amorphous materials of all sorts, they were 1% high and 2% for 50 bond lengths, and 1% high and 13% for 53 coordination numbers. No formation energy or thermal conductivity was compared.", "properties": {"density": {"bar": "met", "least_change_taken_as_resolved": "12%"}, "Young's modulus": {"bar": "missed, with an error in a change of 21% (23% among films), against a bar of 11% and 64% for predicting no change", "least_change_taken_as_resolved": "26%"}, "refractive index": {"bar": "missed, with an error in a change of 4.1% among films, against a bar of 3.5% and 19% for predicting no change", "least_change_taken_as_resolved": "7%"}, "dielectric constant κ": {"bar": "missed, with an error in a change of 37% (45% among films), against a bar of 15% and 90% for predicting no change", "least_change_taken_as_resolved": "57%"}, "Tauc gap": {"bar": "missed, with an error in a change of 23%, against a bar of 9% and 39% for predicting no change", "least_change_taken_as_resolved": "26%"}, "mean bond length": {"bar": "missed, with an error in a change of 2.7% among films, against a bar of 2% and 22% for predicting no change", "least_change_taken_as_resolved": "4%"}, "mean coordination number": {"bar": "missed, with an error in a change of 13% (15% among films), against a bar of 10% and 69% for predicting no change", "least_change_taken_as_resolved": "17%"}}}, "atoms_in_the_cell": {"Al": 14, "Hf": 21, "O": 63}, "density_g_per_cm3": 7.318, "youngs_modulus_gpa": 155.409, "mean_coordination": 5.571, "mean_bond_length_angstrom": 2.005, "formation_energy_ev_per_atom": -3.536, "bulk_modulus_gpa": 135.957, "shear_modulus_gpa": 59.34, "failures": [], "structure_from_the_learned_potential": {"cubic_cell_side_angstrom": 10.535, "positions_angstrom": {"Al": [[2.819, 8.536, 0.688], [6.217, 4.187, 3.729], [6.295, 7.342, 7.972], [0.384, 3.631, 10.032], [2.737, 5.908, 9.642], [8.568, 4.927, 7.98], [3.025, 0.87, 1.788], [0.978, 3.371, 2.644], [6.455, 3.002, 6.685], [0.641, 0.41, 1.197], [8.667, 4.405, 1.457], [2.486, 2.686, 5.49], [1.623, 8.316, 4.546], [10.258, 6.353, 9.983]], "Hf": [[9.442, 7.174, 6.583], [5.565, 2.214, 1.515], [8.299, 1.193, 2.911], [7.805, 2.628, 9.779], [4.144, 5.214, 6.511], [5.384, 0.703, 4.348], [0.653, 6.343, 2.116], [0.214, 0.973, 5.043], [4.876, 8.127, 4.948], [3.785, 2.606, 9.218], [8.995, 4.548, 4.636], [8.554, 8.519, 3.896], [5.663, 5.263, 0.16], [1.836, 7.878, 7.761], [7.762, 10.42, 7.203], [0.301, 0.835, 8.384], [3.793, 5.807, 2.76], [3.196, 10.533, 6.642], [6.117, 8.729, 1.911], [5.646, 10.155, 9.721], [9.1, 9.288, 0.105]], "O": [[4.724, 9.51, 3.29], [8.889, 6.645, 4.693], [1.514, 1.8, 1.791], [2.097, 9.908, 1.591], [1.612, 1.61, 6.68], [7.553, 4.668, 0.04], [6.452, 2.318, 3.469], [8.392, 8.848, 6.049], [6.291, 9.125, 8.028], [9.495, 5.943, 1.123], [7.055, 0.959, 8.99], [7.794, 2.556, 1.318], [9.142, 9.909, 8.65], [2.549, 7.085, 1.639], [5.069, 9.903, 5.827], [9.709, 4.765, 9.26], [5.197, 4.217, 2.098], [4.861, 5.22, 4.418], [2.22, 4.67, 2.416], [4.162, 0.727, 8.369], [0.536, 10.452, 10.114], [7.771, 4.704, 2.982], [7.198, 10.319, 3.794], [0.014, 4.811, 3.418], [4.85, 3.549, 7.408], [1.219, 5.378, 10.373], [7.899, 6.568, 7.894], [3.776, 4.591, 10.124], [5.466, 6.861, 6.472], [9.583, 0.888, 6.687], [9.284, 2.414, 4.158], [3.925, 1.444, 0.363], [1.768, 10.079, 4.912], [1.329, 2.469, 4.2], [2.653, 4.356, 5.679], [4.162, 1.531, 2.879], [0.762, 7.684, 5.975], [6.706, 1.351, 6.19], [5.456, 6.46, 9.191], [7.004, 4.064, 5.383], [9.744, 2.257, 9.39], [3.895, 1.628, 5.488], [1.642, 9.871, 7.852], [7.056, 8.847, 10.411], [3.139, 7.294, 4.175], [6.552, 7.814, 3.827], [10.295, 3.497, 1.219], [10.508, 7.918, 0.344], [5.286, 6.748, 1.572], [2.816, 5.972, 7.855], [9.542, 5.028, 6.531], [7.524, 3.554, 7.973], [1.769, 2.683, 9.296], [5.696, 3.02, 10.135], [9.43, 0.344, 1.395], [6.315, 0.337, 1.237], [10.528, 7.132, 8.36], [8.22, 8.55, 1.96], [3.269, 8.456, 6.48], [9.694, 10.322, 3.876], [0.36, 7.863, 3.348], [4.465, 9.138, 0.481], [2.601, 7.709, 9.671]]}}, "structure_relaxed_by_dft": {"cubic_cell_side_angstrom": 10.522, "positions_angstrom": {"Al": [[2.814, 8.534, 0.69], [6.208, 4.19, 3.726], [6.289, 7.319, 7.952], [0.394, 3.621, 10.017], [2.749, 5.903, 9.638], [8.564, 4.907, 7.979], [3.018, 0.871, 1.796], [0.973, 3.372, 2.64], [6.452, 3.004, 6.684], [0.634, 0.419, 1.191], [8.651, 4.396, 1.453], [2.467, 2.692, 5.501], [1.607, 8.298, 4.527], [10.247, 6.339, 9.968]], "Hf": [[9.437, 7.149, 6.575], [5.551, 2.219, 1.516], [8.276, 1.185, 2.9], [7.806, 2.605, 9.776], [4.148, 5.212, 6.502], [5.374, 0.709, 4.353], [0.65, 6.333, 2.09], [0.208, 0.974, 5.022], [4.854, 8.126, 4.936], [3.791, 2.604, 9.21], [8.981, 4.546, 4.625], [8.542, 8.502, 3.895], [5.668, 5.254, 0.155], [1.843, 7.856, 7.747], [7.737, 10.402, 7.182], [0.273, 0.797, 8.36], [3.789, 5.799, 2.745], [3.191, 10.522, 6.642], [6.114, 8.724, 1.909], [5.641, 10.14, 9.699], [9.099, 9.268, 0.114]], "O": [[4.706, 9.495, 3.293], [8.876, 6.629, 4.684], [1.509, 1.804, 1.789], [2.087, 9.903, 1.588], [1.588, 1.598, 6.668], [7.554, 4.649, 0.014], [6.441, 2.322, 3.473], [8.384, 8.825, 6.041], [6.279, 9.098, 8.015], [9.461, 5.94, 1.11], [7.045, 0.948, 8.97], [7.782, 2.566, 1.326], [9.121, 9.901, 8.634], [2.558, 7.087, 1.646], [5.069, 9.893, 5.828], [9.725, 4.752, 9.235], [5.201, 4.22, 2.09], [4.847, 5.206, 4.413], [2.221, 4.661, 2.407], [4.161, 0.716, 8.366], [0.525, 10.417, 10.103], [7.756, 4.706, 2.977], [7.174, 10.307, 3.8], [0.005, 4.81, 3.397], [4.851, 3.548, 7.404], [1.227, 5.387, 10.375], [7.89, 6.547, 7.893], [3.781, 4.585, 10.134], [5.469, 6.85, 6.449], [9.552, 0.87, 6.661], [9.275, 2.417, 4.14], [3.916, 1.458, 0.377], [1.756, 10.056, 4.909], [1.328, 2.475, 4.195], [2.637, 4.361, 5.689], [4.154, 1.534, 2.885], [0.765, 7.673, 5.969], [6.689, 1.355, 6.181], [5.436, 6.449, 9.168], [6.992, 4.066, 5.379], [9.746, 2.239, 9.381], [3.877, 1.634, 5.496], [1.647, 9.852, 7.859], [7.051, 8.841, 10.4], [3.121, 7.272, 4.18], [6.549, 7.807, 3.814], [10.28, 3.499, 1.213], [10.515, 7.9, 0.359], [5.29, 6.746, 1.56], [2.825, 5.964, 7.852], [9.531, 5.009, 6.524], [7.53, 3.527, 7.969], [1.787, 2.712, 9.283], [5.696, 3.01, 10.117], [9.406, 0.362, 1.37], [6.329, 0.35, 1.252], [10.512, 7.13, 8.357], [8.219, 8.566, 1.953], [3.279, 8.446, 6.474], [9.67, 10.318, 3.848], [0.343, 7.851, 3.339], [4.457, 9.151, 0.491], [2.608, 7.703, 9.663]]}}, "run_times": ["melt and quench on the learned potential PET-MAD-S 1.6 (with VASP's single points, to correct its pressure), 4 runs (98 atoms): 2,858 to 3,148 s each on 4 vCPUs (Intel Xeon).", "r²SCAN+rVV10 relaxation in VASP, 6 runs (98 to 103 atoms): 214 to 661 s each on 16 vCPUs (AMD EPYC, Intel Xeon).", "r²SCAN response to a field in VASP, 4 runs (98 to 103 atoms): 679 to 1,653 s each on 16 vCPUs (AMD EPYC).", "r²SCAN+rVV10 force constants in VASP, 4 runs (98 to 103 atoms): 515 to 835 s each on 16 vCPUs (AMD EPYC, Intel Xeon).", "r²SCAN+rVV10 elastic constants in VASP, 6 runs (98 to 103 atoms): 695 to 1,142 s each on 16 vCPUs (AMD EPYC, Intel Xeon).", "HSE06 levels in VASP, 4 runs (98 to 103 atoms): 125 to 181 s each on 16 vCPUs (AMD EPYC, Intel Xeon).", "r²SCAN optical spectrum in VASP, 4 runs (98 to 103 atoms): 430 to 606 s each on 16 vCPUs (AMD EPYC).", "melt and quench on the learned potential PET-MAD-S 1.6, 2 runs (103 atoms): 4,311 to 4,903 s each on 4 vCPUs (Intel Xeon)."]}